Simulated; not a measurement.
{"material": "amorphous Sb₄₈Te₅₂", "nominal_atomic_percent": {"Sb": 48.0, "Te": 52.0}, "how_its_cells_were_made": "A learned potential (a NEP) cooled 6 melts of about 100 atoms (starting temperature 1200 K) at 2.1 to 6.3 K/ps, under 0.3 GPa, and another, PET-MAD, annealed them. VASP, in r²SCAN+rVV10 without spin, then relaxed each glass's atoms and volume at 0 K. The melts were cooled under a load, which was chosen to bring six trial glasses near their measured densities. So fast a quench leaves more disorder than a real glass has, and the composition may really crystallise or unmix.", "remarks": ["Some of these results are doubtful; see the notes after them."], "cells": 5, "density": {"method": "The volume that VASP's r²SCAN+rVV10 gave after the learned potential's quench.", "known_error": "It was about 4% under the measured density in 32 chalcogenide glasses and films.", "g_per_cm3": 5.86}, "thermal_conductivity": {"method": "Calculated by the harmonic theory of Allen and Feldman, in r²SCAN+rVV10 without spin, by our plane-wave PAW DFT code. That relaxed each cell's atoms again at its volume, to 0.003 eV/Å, and found its force constants by perturbation theory, at 300 eV and Γ. They were interpolated to 4×4×4 wavevectors, with the long-ranged forces of the Born charges. Those forces are left out in cells 1, 2, 4 and 5, where the filled and empty levels at that k-point, which may be a defect's, lie within 0.5 eV, and the levels there are smeared by 0.05 eV. A mode's diffusivity sums its couplings to the others by the heat flux, and we gave that sum's delta function a Gaussian's standard deviation of 0.26 to 0.27 meV, which is four spacings of the lower half of the modes. The modes have Bose–Einstein statistics, and the structure is frozen at every temperature. Anharmonicity, the long free paths of sound waves, any electrons' heat and a film's interfaces are left out.", "known_error": "It usually reads low, and it failed its check on changes. For about 35 chalcogenide glasses and films at room temperature, it gave a median of about 0.75 of the measured value, and 0.6 to 1.15 for eight in ten. Most bulk selenides read about 0.7, as did Ge₂Sb₂Te₅, the best-measured film, while one laboratory's films and two Te-rich glasses mostly read high. It followed the changes among bulk Ge–Ga–Se glasses, but among like tellurides it did worse than assuming none. Other temperatures are unchecked, and many such glasses soften or crystallise below 600 K.", "numerical_tests": "In tests on about ten chalcogenide cells, another k-point moved the value at 300 K by up to 4%, and the recommended 500 eV by about 1% at most. Leaving out the Born charges' forces lowered it by 2 to 6%. VASP's force constants, with our own sum, gave 7% more in one cell. Twice the atoms moved GeSe₂'s by −1 ± 3%.", "cautions": ["Some of these results are doubtful; see the notes after them."], "at_300_k_w_per_m_k": 0.163, "its_standard_error_over_the_cells": 0.007, "by_cell_at_300_k_w_per_m_k": {"1": 0.158, "2": 0.146, "3": 0.187, "4": 0.161, "5": 0.16}, "thermal_diffusivity_at_300_k_mm2_per_s": 0.142, "by_temperature_w_per_m_k": {"100 K": 0.152, "150 K": 0.158, "200 K": 0.161, "250 K": 0.162, "300 K": 0.163, "400 K": 0.163, "500 K": 0.163, "600 K": 0.164}, "notes_on_the_results": {"cautions": ["In cells 1, 3, 4 and 5, some interpolated modes away from Γ are imaginary, and are left out."]}}, "minimum_thermal_conductivity": {"method": "Cahill and Pohl's formula, for comparison, with the speeds of sound from Voigt's averages of VASP's r²SCAN+rVV10 elastic constants. For those a learned potential proposed how the ions follow a strain.", "known_error": "It reads high. For about 35 chalcogenides, the value at 300 K was a median 1.3 times the measured one, and 1.1 to 2.1 for eight in ten. Such cells' Young's moduli average about 14% under the measured ones, so the speeds are probably a little low.", "longitudinal_and_transverse_speeds_km_per_s": [2.21, 1.18], "at_300_k_w_per_m_k": 0.23, "at_high_temperature_w_per_m_k": 0.24}, "thermodynamics": {"method": "Our harmonic sums over the same r²SCAN+rVV10 modes of our DFT code, at constant volume.", "known_error": "They weren't checked against measurements. They leave out anharmonicity, expansion, the glass transition and the configurational entropy.", "heat_capacity_j_per_g_k": {"100 K": 0.169, "150 K": 0.185, "200 K": 0.191, "250 K": 0.194, "300 K": 0.196, "400 K": 0.197, "500 K": 0.198, "600 K": 0.199}, "vibrational_entropy_at_300_k_j_per_k_and_mole_of_atoms": 50.6, "zero_point_energy_mev_per_atom": 16.8}, "vibrations": {"method": "Our sums over the same harmonic r²SCAN+rVV10 modes and Allen–Feldman diffusivities of our DFT code, with the cells pooled. A participation ratio is 1 where all atoms share a mode's energy equally.", "known_error": "They weren't checked against measurements. In four cells of various glasses, VASP's wavenumbers agreed within about 5 cm⁻¹ (root mean square). So small a cell describes the lowest band poorly, and overstates a localised mode's participation ratio.", "columns": ["per cent of the modes", "their mean diffusivity in mm²/s", "per cent of the conductivity at 300 K", "their mean participation ratio at Γ", "per cent of the infrared intensity at Γ, by the Born charges of cell 3"], "by_wavenumber_per_cm": {"0 to 20": [3.8, 0.537, 14.7, 0.43, 1.3], "20 to 40": [13.5, 0.271, 26.3, 0.52, 7.7], "40 to 60": [17.5, 0.191, 24.0, 0.51, 8.3], "60 to 80": [15.4, 0.141, 15.4, 0.45, 15.7], "80 to 100": [9.3, 0.088, 5.8, 0.27, 20.3], "100 to 120": [6.9, 0.061, 2.9, 0.18, 20.2], "120 to 140": [10.0, 0.058, 4.1, 0.25, 14.6], "140 to 160": [14.1, 0.052, 5.1, 0.3, 8.4], "160 to 180": [9.1, 0.027, 1.7, 0.17, 3.3], "180 to 200": [0.5, 0.001, 0.0, 0.03, 0.2]}}, "notes_on_the_results": {"remarks": ["5 of the 6 melts showed Bragg peaks at first, and ended amorphous only when cooled again, faster.", "1 of the 6 melts ended with crystallites or stacked layers, and is left out."]}, "run_times": ["r²SCAN+rVV10 relaxation, perturbation theory and Allen–Feldman sums in our DFT code, 4 runs (100 atoms): 2,976 to 3,241 s each on 16 vCPUs (AMD EPYC).", "r²SCAN+rVV10 relaxation, perturbation theory with a field and Allen–Feldman sums in our DFT code (100 atoms): 3,227 s on 16 vCPUs (AMD EPYC)."]}